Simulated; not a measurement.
{"film": "amorphous In–Ga–Zn oxide (In:Ga:Zn = 10:1:1)", "defect": "two H in an oxygen vacancy", "method": "Plane-wave PAW DFT in VASP 6.6.1, with the potentials In_d, Ga_d_GW, Zn, O and H, at 450 eV, in a periodic amorphous cell of about 72 metal atoms, made self-consistent at the one k-point (¼, ¼, ¼). Each run begins with a rough one in PBEsol, which in a charged cell gives a BRMIX warning, as it starts from neutral atoms. Every run is a single point at a structure that r²SCAN relaxed in our DFT code, in a cell that a learned potential had quenched. A defect's structure is a minimum from a search about one site. It needn't be the lowest there, nor its charge the stable one. The cell has one defect for about 100 O, and a uniform background cancels any charge. Its O are matched to the perfect film's by the least movement, which also names any vacant site, and a distance from the defect is from the nearest of that site and its H. r²SCAN and LAK are meta-GGAs, and HSE06 is a screened hybrid. A quadrupole coupling, as NMR sees it, is C_Q = eQV_zz/h, where V_zz is the largest principal value in size of the electric field gradient at the nucleus, with the atoms at rest and no spin. η is that tensor's asymmetry, from 0 to 1, and near 1 the sign of C_Q means little. Q is 2.85783 for ²H, −25.58 for ¹⁷O, 772 for ¹¹⁵In, 107 for ⁷¹Ga and 122 for ⁶⁷Zn, in mb (Pyykkö, Mol. Phys. 116, 1328, 2018), the last good to 8%. The cores are frozen, so their polarisation is left out. The atoms described are any H, any hydroxyl's O, the nearest metal to any H on metal and, where electrons are trapped, the nearby metal or pair of metals whose spheres gain most s electrons in r²SCAN. Beside an H, those must also match the metals that hold the electrons in our DFT code. If that leaves no O or no metal, the most changed one is added, which is that within 4 Å whose 1s level the defect moves most, up or down. In, Ga and Zn count as bonded to O within 2.65, 2.35 and 2.5 Å, and to H within 2.45, 2.2 and 2.25, and H to O within 1.3.", "film's_making": "The film is modelled by 7 cubic, periodic and stoichiometric cells of 177 atoms, with no surface and no hydrogen of their own. A learned potential cooled each from a melt, at 30 K/ps from 1,900 to 700 K, at no pressure. Most compositions were cooled more slowly, but those like this one then tend to crystallise. 1 more of this film's cells was dropped for beginning to crystallise. r²SCAN relaxed the cells to zero pressure, though a cube keeps a shear stress of about 1 GPa, and aged them: it put a vacancy (neutral, and +2) or a proton at each O, or a hydride beside each metal atom, relaxed, undid that and relaxed again, and kept any form that was over 0.04 eV lower with no O–O or metal–metal bond. A wider search can still find lower ones. A sputtered or ALD film isn't made so, and its structure may differ.", "known_errors": "Against PySCF's r²SCAN with all electrons in 11 small molecules, the gradients at In, Ga and Zn were on average 10 to 12% too small with the usual potentials, and 2 to 4% with semicore ones, which free the next s and p shells. With either they were about 4% too small at O, and 3% too large at H. In four cells of amorphous InGaZnO₄, semicore potentials raised In's by 10%, Ga's by 9% and Zn's by 4%. No value here is corrected for that. In five defects' cells with the usual potentials, a cutoff of 600 eV or four k-points moved an element's in r²SCAN by under 1% on average. No larger cell was tried, and no second code has repeated a film.", "lab_check": "Against seven measured couplings of Zn, Ga and O in crystalline oxides and hydroxides, r²SCAN's median miss was 20%, which misses our bar of 15%, LAK's 20% and HSE06's 18%. r²SCAN's were 20 to 26% too small at three Ga, 43% at the one Zn, and up to 17% too large at three O. With semicore potentials, which we tried afterwards, its median miss was 18%. We found none at In or H, or in a film.", "series": "Quadrupole couplings: pairs of H in oxygen vacancies in amorphous In–Ga–Zn oxide (In:Ga:Zn = 10:1:1)", "cell": {"name": "cell 4, site 117", "atoms_with_no_defect": "In60 Ga6 Zn6 O105", "side_Å": 13.36, "film's_density_g/cm³": 6.57}, "charge": "+2", "hydrogen_is": "one H on metal and a hydroxyl", "metals_about_the_vacant_site_in_the_perfect_film": "In3", "atoms_within_4_Å_of_the_defect_or_described_below,_by_their_numbers_in_this_cell,_xyz_in_Å": "the vacant site: -0.16 -0.02 -0.36; H 176: 0.00 0.00 0.00; H 177: -1.18 3.90 -1.30; O 83: -0.86 4.81 -1.22; In 59: -1.26 1.18 0.42; In 51: 1.05 -1.57 0.79; In 33: 1.28 0.74 -2.01; O 89: 1.91 -1.10 -1.15; O 173: -2.29 1.62 -1.28; In 52: -2.07 6.23 -2.21; In 15: 1.19 5.11 -2.00; O 156: -0.40 2.91 1.16; O 103: 1.91 1.97 -0.45; O 166: 0.67 3.57 -3.40; O 98: -0.65 -1.95 2.02; O 79: -0.27 0.44 -3.25; O 93: 0.07 -3.09 -0.85; O 112: -2.57 0.42 1.75; O 150: -2.52 -1.65 -1.71; In 44: -2.29 0.10 -2.73; Ga 63: -0.74 4.02 -4.47; Ga 65: 1.37 3.34 0.68; O 164: -3.39 6.21 -0.47; O 154: 2.53 -0.59 2.04; O 128: 1.73 5.04 0.07; O 131: -1.16 5.82 -4.15; O 87: -2.16 2.81 -4.44; Ga 61: -2.11 -1.10 2.68; In 10: 1.04 -2.60 -2.63; In 24: -1.88 -6.58 0.95; O 158: -3.88 5.58 -3.27; O 162: -4.85 3.35 -2.16; O 80: -1.12 -5.65 -0.78; In 54: -4.36 1.70 -1.07", "nuclei": [{"nucleus": "²H of atom 176", "is": "an H on metal", "neighbours_(and_how_many_O_each_metal_has)": "In at 1.77 Å (3 O), In at 2.04 Å (5 O); nearest O at 2.48 and 2.78 Å", "C_Q_MHz": {"r²SCAN": 0.067, "LAK": 0.069, "HSE06": 0.068}, "η": {"r²SCAN": 0.32, "LAK": 0.32, "HSE06": 0.32}}, {"nucleus": "²H of atom 177", "is": "a hydroxyl's H", "neighbours_(and_how_many_O_each_metal_has)": "nearest O at 0.968 and 2.53 Å; its O has In at 2.12 Å (6 O), In at 2.20 Å (5 O)", "C_Q_MHz": {"r²SCAN": 0.295, "LAK": 0.295, "HSE06": 0.296}, "η": {"r²SCAN": 0.05, "LAK": 0.05, "HSE06": 0.05}}, {"nucleus": "¹⁷O of atom 83", "is": "a hydroxyl's O", "neighbours_(and_how_many_O_each_metal_has)": "In at 2.12 Å (6 O), In at 2.20 Å (5 O); H at 0.968 Å", "from_the_defect_Å": 0.97, "in_the_perfect_film": "In at 2.08 Å (6 O), In at 2.12 Å (5 O), In at 2.17 Å (5 O)", "moved_from_there_Å": 0.39, "in_the_perfect_film_in_r²SCAN": {"C_Q_MHz": 4.32, "η": 0.39}, "C_Q_MHz": {"r²SCAN": -6.86, "LAK": -7.06, "HSE06": -6.87}, "η": {"r²SCAN": 0.65, "LAK": 0.57, "HSE06": 0.68}}, {"nucleus": "¹¹⁵In of atom 59", "is": "the nearest metal to an H on metal", "neighbours": "O at 2.01, 2.04 and 2.07 Å; H at 1.77 Å; nearest metal Ga at 3.32 Å", "from_the_defect_Å": 1.77, "in_the_perfect_film": "O at 2.01, 2.03, 2.04 and 2.06 Å; nearest metal In at 3.39 Å", "moved_from_there_Å": 0.25, "in_the_perfect_film_in_r²SCAN": {"C_Q_MHz": 88, "η": 0.91}, "C_Q_MHz": {"r²SCAN": -62, "LAK": -62, "HSE06": -66}, "η": {"r²SCAN": 0.76, "LAK": 0.74, "HSE06": 0.81}}], "other_atoms_within_4_Å": {"columns": "the atom (and its neighbours), its distance from the defect in Å, C_Q in MHz in the perfect film in r²SCAN, the same here in r²SCAN, LAK and HSE06, and η here in r²SCAN", "rows": ["In 51 (5 O and 1 H, was 6 O) 2.04 -189 -162 -160 -169 0.23", "In 33 (4 O, was 5 O) 2.33 197 -283 -280 -301 0.34", "O 89 (In3Zn) 2.46 -0.56 1.90 1.75 1.99 0.30", "O 173 (In3) 2.53 3.97 3.31 2.99 3.50 0.89", "In 52 (6 O) 2.66 -226 157 153 163 0.57", "In 15 (5 O) 2.75 96 108 109 115 0.31", "O 156 (In2Ga) 2.76 6.28 6.16 5.74 6.39 0.21", "O 103 (In2Ga) 2.78 5.30 5.71 5.35 5.94 0.56", "O 166 (In2Ga) 2.82 4.12 3.28 2.99 3.48 0.79", "O 98 (In2Ga) 2.89 4.75 4.98 4.53 5.31 0.64", "O 79 (In3) 2.93 5.01 5.89 5.43 6.21 0.32", "O 93 (In4) 3.11 1.44 -1.19 -1.10 -1.26 0.83", "O 112 (In2Ga) 3.13 4.61 4.59 4.14 4.91 0.69", "O 150 (In2Zn) 3.17 4.77 4.20 3.69 4.51 0.75", "In 44 (5 O, was 4 O) 3.19 333 202 200 211 0.46", "Ga 63 (4 O) 3.21 14.4 12.2 12.2 12.7 0.84", "Ga 65 (4 O) 3.28 -9.6 -9.5 -9.4 -10.0 0.63", "O 164 (In4) 3.29 2.38 2.70 2.45 2.93 0.50", "O 154 (In3) 3.31 4.57 4.64 4.27 4.95 0.22", "O 128 (InGa2) 3.41 5.23 5.43 5.07 5.68 0.33", "O 131 (In2Ga) 3.44 5.99 6.04 5.72 6.27 0.67", "O 87 (InGaZn) 3.47 5.56 5.15 4.85 5.31 0.30", "Ga 61 (4 O) 3.59 -13.9 13.0 13.0 13.5 0.81", "In 10 (5 O) 3.64 -224 -232 -229 -245 0.71", "In 24 (5 O) 3.73 -247 330 325 349 0.33", "O 158 (In4) 3.74 2.84 2.79 2.70 2.86 0.70", "O 162 (In3Zn) 3.81 1.97 1.99 1.75 2.18 0.82", "O 80 (In4) 3.85 3.43 2.47 2.21 2.70 0.09", "In 54 (5 O) 3.88 112 171 170 181 0.56"]}, "run_times": ["r²SCAN ground state, with core levels and field gradients, in VASP, 2 runs (177 to 178 atoms): 661 to 797 s each on 16 vCPUs (AMD EPYC, Intel Xeon).", "LAK ground state, with core levels and field gradients, in VASP (178 atoms): 1,123 s on 16 vCPUs (AMD EPYC).", "HSE06 ground state, with core levels and field gradients, in VASP (178 atoms): 4,055 s on 16 vCPUs (AMD EPYC)."]}